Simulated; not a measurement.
{"formula": "SrEu(CN2)I2", "space_group": "Cm", "property": "band gap", "method": {"name": "HSE06, without phonons or spin–orbit coupling, but for the values that name the coupling", "program": "our DFT code", "known_error": "In our tests on three rock-salt chalcogenides of divalent europium, HSE06's gap was 1 to 1.5 eV narrower than the measured one, and we have no test on its other compounds."}, "notes": ["With divalent europium this gap depends on the code: VASP's is usually about 0.3 eV narrower than our DFT code's.", "That is with the moments along c, and is only an estimate, since a magnet's band edges may be other states in the two methods.", "Coordinates of k are in the reciprocal axes of the conventional cell.", "The remaining notes are on the crystal's structure and ground state.", "r²SCAN can make the volume of a compound of divalent Eu 5% too small.", "r²SCAN puts europium's filled 4f states too high, so the real gap may be much wider than r²SCAN's.", "r²SCAN can choose the wrong magnetic order, or give one to a crystal that really has none."], "caution": "The crystal's structure or ground state is in some doubt; see the notes after the results.", "values": {"band_gap_eV": 3.2, "gap_type": "direct", "valence_top_at": "Γ", "conduction_bottom_at": "Γ", "least_direct_gap_eV": 3.2, "band_gap_with_spin_orbit_eV": 2.93}, "structure": {"cell": {"a": 9.66, "b": 4.337, "c": 9.756, "beta": 95.38}, "sites": [["Sr", "2a", 0, 0, 0], ["Eu", "2a", 0.3721, 0, 0.6687], ["C", "2a", 0.6855, 0, 0.8323], ["N", "2a", 0.5667, 0, 0.8683], ["N", "2a", 0.8044, 0, 0.7966], ["I", "2a", 0.0566, 0, 0.5108], ["I", "2a", 0.3159, 0, 0.1628]], "relaxed_in": "r²SCAN", "starting_structure": "a calculated one from the Open Quantum Materials Database"}, "ground_state": {"method": "r²SCAN", "program": "our DFT code", "energy_above_hull_meV_per_atom": 1, "band_gap_eV": 1.3, "band_gap_with_spin_orbit_eV": 1.04, "magnetic_order": "ferromagnetic", "kind_of_order_is_decided_in_this_method": false}, "notes_on_the_results": {"notes": ["Both edges belong to the majority spin.", "The valence bands are as high at a point near k = (0, 0.17, 0), to within 0.01 eV.", "The gap with spin–orbit coupling is HSE06's, less the 0.27 eV that the coupling takes from the gap in r²SCAN on this structure.", "The remaining notes are on the crystal's structure and ground state.", "The crystal's relaxation moved far from the starting structure.", "The magnetic order is undecided, since the lowest states are too close to rank with confidence.", "The gap depends on the order: in r²SCAN and on the same k-points, another state, with opposed spins and no net moment, has a gap that is 0.07 eV wider."]}, "run_times": {"this_property": ["Our DFT code, HSE06 single point with band energies (7 atoms, 50 k-points, bands at 7 k-points, spin-polarised): 57 s on 16 vCPUs (Intel Xeon)."]}}